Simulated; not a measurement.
{"film": "Cu", "face": "Cu(111)", "precursor": "Cu(acac)2", "co_reactants": ["SiH4"], "abbreviations": {"Hacac": "acetylacetone (enol), C5H8O2", "acac": "acetylacetonate, C5H7O2"}, "about": "A calculated cycle of thermal atomic layer deposition (ALD), in growth on one face of the film itself, so it says nothing of nucleation on another material. Its values are calculated, and use a measurement only where they say so. The precursor and the process may never have been tried, and volatility wasn't calculated. * marks an adsorbed species, (g) a gas and (s) a solid. Formulas show which atoms are joined, and no multiple bonds.", "caveat": "In rev-vdW-DF2's tests of this slab with Cl, CO and an adatom, a finer k-mesh than the energies' moved an energy of adsorption by up to 0.02 eV (1.4%), a wider cell (where the site was the same) by 0.03 eV (2.2%), and more held layers by 0.04 eV (3.0%), where the percentages are of those energies' mean size.", "series": ["Thermal ALD on Cu(111) with SiH4, in which the metal's precursor changes", "Thermal ALD on Cu(111) from Cu(acac)2, in which the co-reactant changes", "Thermal ALD from Cu(acac)2 and SiH4, in which the film or its face changes"], "conditions": "Cu(acac)2 at 10 Pa for 2 s, then SiH4 at 100 Pa for 10 s, each followed by 5 s in vacuum.", "method": {"slab": "The slab was cut from the crystal at rev-vdW-DF2's lattice (a = 3.608 Å), and is 6.2 Å thick, with its lowest 50% of atoms held.", "dft": "Plane-wave PAW DFT in our DFT code. Each adsorbed fragment and each step was calculated alone on a slab about 11 to 14 Å wide. Learned potentials proposed poses and paths, and rev-vdW-DF2 gave the structures and the adsorbates' harmonic vibrations. r²SCAN+rVV10, optB88-vdW and RPBE are single points on those. optB88-vdW is close kin to rev-vdW-DF2, so their agreement shows little. RPBE has no dispersion, and can leave a molecule unbound on those structures, which acts as a false barrier to its landing, so its kinetics means little for bulky precursors.", "network": "The steps were listed by rule: the loss of each ligand, the scissions of small fragments, chosen transfers of H and of ligands, and the ways to volatile products. A step outside that list may be faster. A metal complex or silane that any of our cycles doses is taken only in the pose in which it lands, even where a step makes it on the face. Some have a form that is lower by 0.2 to about 2 eV, so such a step can be far too slow. A larger ligand breaks down only by the one or two routes that a rough search with the learned potential PET-MAD found easiest, and takes H in one order. That choice matters: for one Ru precursor, adding other cycles' carbon fragments cut the growth 7 to 600 times, and the precursor's own deposition thousands of times.", "rates": "Harmonic transition-state theory, on the adsorbates' own modes less a saddle's lowest, with those under 50 cm⁻¹ raised to that, and ideal gases with their full entropy. There's no tunnelling, and equivalent paths count once. Diffusion and a molecule's landing in its adsorbed state are assumed to have no barrier. An atom joins or leaves a solid, with no barrier, as a bare adatom. On a flat face a lone one usually lies well above the solid, so the last ligand may leave more easily at a real step or island. A metal atom can also do so with one of the face's O, as at a kink, and in a further run with one halogen. Either can give etching, which may or may not be real. Where DFT's layers of a compound film's own elements, or of Al or Zn, gather into islands, atoms also pass straight between those and the solids, which can speed etching as well as growth, though a step's values are a lone adatom's. Other atoms first have to leave theirs.", "simulation": "Our own mean-field rate equations, with 15 sites a nm² and nothing fitted to measurements, ran from the clean face for up to 100 cycles. Residues can go on building up for thousands, so even a growth that isn't marked as still changing may later fall, or stop. By-products never return, one with a metal, Si or B but no C or H leaves no faster than its vapour pressure in that functional allows (where it isn't also a reactant, and the calculated solids and 100 Pa of O2 can make it up; RPBE's is often many powers of ten above the others', and can give false etching), and the face keeps its structure. In a cycle, residues stay on top and block the face, and a solid that their chemical potentials favour is only noted. The precursor was also run by itself, on the steps that all its cycles on this face share, and once more with its metal's carbides, nitrides, oxides and phosphides free to grow and one atomic layer of the film within reach. Any carbon of its own can also become graphite, with no barrier, in a third such run, and in no other. In those three its own O, and its N except on a nitride, are crowded as its other fragments are. No other solid has a surface of its own, so the model can miss the growth of an oxide that ends a real window. The cycles ended sooner only where they repeated exactly, or were very slow to integrate. Any others are marked as still changing if their deposit varied by over 5% plus 0.005 atoms a nm² in the last 30, unless they swing. A swing's mean can depend on the time steps. Si or B that nothing takes up stays adsorbed, so its dose limits itself by assumption. Bare foreign adatoms that are under 1e-20 a site name no solid, unless the face also holds islands of them, or bare carbon chains.", "crowding": "A fragment's binding weakens as in DFT's layers of it, or of one with the same two or more atoms other than H, and steeply beyond the densest, which a small cell can make too sharp for a large ligand. Any other, and NH3, is raised by the layer's spreading pressure times its van der Waals footprint, and if it's volatile by at most its binding. Any attraction in DFT's layers is left out, unless single atoms gather into islands. A gas with a calculated vapour pressure counts as volatile above 1e-4 Pa, a sharp switch that can itself start or stop the growth. Only this cycle's own layers lend their curves, so another cycle on this face may crowd the same fragment differently. A molecule that may lie on top of the layer takes almost no room, so one that evaporates slowly can pile up past a layer. A metal complex's saddle is raised as its reactants are, and any other by the mean of its two sides. There are no hydrogen bonds between unlike species, so NH3 and H2O are hindered too much. In 5678 of our rev-vdW-DF2 calculations of a fragment or a saddle in a layer of another, made after this rule was chosen, the mean rise was 0.52 eV, and 0.80 eV by this rule, whose mean error was 0.50 eV (77% of the rises' mean size). 40% of those layers were of O, CO, Cl or F, and 75% on pure metals. A full layer can jam, since a step's products need their whole size in it, which can give a false lack of growth. Growth can be very sensitive to those sizes: making one residue 7% smaller cut one cycle's a hundredfold, and giving fragments that differ only in H their own sizes, in place of one, moved some onsets by over 200 K, in several functionals alike. The model also assumes that H crowds only H, that bare metal atoms crowd only each other, that a co-reactant's own O, N, halogen, Si, B, Al or Zn species crowd only each other (but for O beside a halide or oxide precursor), and that all the rest crowd each other. In DFT's layers those groups do crowd each other. The assumption stands in for a real layer's defects and for reactions on top of it, so the groups' amounts can add up to more than a real face holds. One further run has a single group. Where a layer was calculated in two cells, and its lone fragment binds more strongly in the wider one than in the narrower, that gain is left out, as is any smaller repulsion."}, "checks_against_measurements": ["This model missed our pass mark against published processes (70% of each outcome right, and temperatures within 50 K, better than guessing their median and 75% in order). So did an earlier version, whose cases guided its changes. It ran at its own doses, on flat faces, and is fitted to no case, but wasn't built blind to any. Growth counted, self-limited or not, at any temperature that the paper tried, unless one foreign solid stayed favoured. The figures are rev-vdW-DF2's. Its new cases are too few for a pass. Of 6 processes that grew the metal, it grew it in 3, but all of those are just old cases with one more dose. In 6 that grew an oxide or a nitride, it grew no metal, but nothing else either. For 7 precursors, its temperatures of decomposition were a mean 219 K from the published ones (42% of the absolute temperature; +162 K with its sign), or 120 K (23%; +40 K) if their carbon can become graphite, against 85 K for guessing their median. Many of the published ones are only upper bounds, and one is disputed. On the old cases, which are no test of the changes, it grew the metal in 19 of the 24 that did (RPBE in 4, and rev-vdW-DF2 in 2 if every adsorbate crowds every other), and wrongly in 3 of the 11 that didn't. It was off by 78 K (16%; +58 K) in 18 lowest reported temperatures of growth, against 47 K for guessing, and by 267 K (50%; +255 K) in 8 of decomposition, or 126 K (24%; +37 K) with graphite, against 86 K. Temperatures outside 50 to 650 °C count as those ends, and without graphite 9 of the 15 precursors didn't decompose below 650 °C. Most of the processes that grew the metal burn the ligands of Ru, Rh or Ir, and none confirms the model's growth from a chloride, or of a silicide or an aluminide.", "The model also missed our pass mark on published processes for Co, Cu, Ni, Pt, W and four nitrides, with no silicide or aluminide among them. They were listed beforehand, but the model was then changed after runs on closely related cycles, and a few weren't calculated. In rev-vdW-DF2 it grew the metal in 13 of 15 that did (7 if every adsorbate crowds every other, and 4 in RPBE), though two of those were only a Cu precursor's own decomposition. The count stayed at 13 until more of nitrogen's steps were added, which made it 14, but that came after these results had been seen, so the gain is no test. It grew the metal in just 2 of 12 more that had been set aside as poorer tests. It grew a conducting nitride in 2 of 10 that did, and only from 450 °C. Of 28 that gave an oxide, another nitride or nothing, it wrongly grew the conductor in 11 (4 with that crowding), and nothing in 14. With O₂ or O₃ as the only co-reactant, all 12 processes of Co, Cu, Ni and W really gave oxides, but it gave the metal in 7. It was off by a mean 122 K (23% of the absolute temperature; +89 K with its sign) in 11 lowest reported temperatures of growth, most of all on the nitrides, against 79 K for guessing their median. In 11 temperatures of decomposition, many only bounds and none on Cu or Ni, it was off by 264 K (51%; +264 K), or 135 K (26%; +84 K) with graphite, against 66 K. Those figures count as 650 °C the 2 that didn't grow below that, and the 7 that didn't decompose (1 with graphite).", "Against the tabulated enthalpies of 26 whole reactions of 12 precursors (halides, carbonyls and RuO₄), for each molecule of precursor, the mean absolute error was 1.57 eV (47% of the mean size) in rev-vdW-DF2, 1.59 (47%) in r²SCAN+rVV10, 1.94 (57%) in optB88-vdW and 1.76 (52%) in RPBE. Every one was too far uphill in every method, so the methods' spread doesn't show this error. VASP repeated three of them in all but RPBE, and was a further 0.05 to 0.36 eV uphill (2% to 13% of the error). In rev-vdW-DF2, 93 differences between them of over 0.3 eV (5.1 on average) were 15% off, and 95% had the right sign. So rev-vdW-DF2 missed our pass mark (0.5 eV and 15%). For 3 that burn two precursors' ligands, the mean absolute error was 5.53 eV (8.9% of the mean size) in rev-vdW-DF2, 4.46 (7.1%) in r²SCAN+rVV10, 5.67 (9.1%) in optB88-vdW and 4.88 (7.8%) in RPBE. So rev-vdW-DF2 missed our pass mark (the same).", "Against 15 barriers of small molecules on Ru, Rh, Ir and NiAl, derived from measurements (three are those of functionals that match molecular beams, one of them RPBE), the mean absolute error was 0.41 eV (46% of the mean size) in rev-vdW-DF2, 0.50 (55%) in r²SCAN+rVV10, 0.35 (39%) in optB88-vdW and 0.16 (18%) in RPBE. On average rev-vdW-DF2 put the 7 from the gas 0.56 eV (77%) too low, the 5 splittings on the surface 0.29 eV (31%) too low and the 3 recombinations 0.28 eV (22%) too high. In rev-vdW-DF2, 29 differences between them of over 0.2 eV (0.87 on average) were 58% off, and 86% had the right sign. So rev-vdW-DF2 missed our pass mark (0.2 eV and 25%, with differences under 50% off and 85% right in sign). RPBE met it. Trends between faces are barely tested. No measured case had a halogen, a precursor or a large ligand, or was on Mo or a silicide.", "Against 9 binding energies of H, O and small molecules on Ru, Rh and Ir, derived from measurements, the mean absolute error was 0.33 eV (29% of the mean size) in rev-vdW-DF2, 0.49 (43%) in r²SCAN+rVV10, 0.33 (29%) in optB88-vdW and 0.29 (25%) in RPBE. In rev-vdW-DF2, all of them were too strong. RPBE's error is mostly that of NH₃ and two alkanes, which it binds too weakly or not at all. In rev-vdW-DF2, 7 differences between them of over 0.2 eV (0.61 on average) were 25% off, and 100% had the right sign. So rev-vdW-DF2 missed our pass mark (0.2 eV and 25%, with differences under 50% off and 85% right in sign). Trends between faces are barely tested. No measured case had a halogen, a precursor or a large ligand, or was on Mo or a compound."], "this_network": {"fragments": 62, "steps": {"with a saddle": 88, "with an estimated top": 1}, "layers": 14}, "how_steps_are_given": "Each functional's list is the reaction energy and the barrier (electronic, in eV), and log10 of the rate constant per second at 200, 300 and 400 °C. All are for the bare face, and count from reactants that lie apart, so crowding changes them. A rate is the constant times each reactant's coverage, and a landing's is for one site at its dose's pressure. The bonds and the prefactor are rev-vdW-DF2's, and the prefactor goes with the electronic barrier at 300 °C. The lists of fastest steps rank only scissions, chosen transfers and desorption, and not additions or most other reverse steps, which may be faster.", "cycle": {"simulation": "rev-vdW-DF2's at 400 °C", "outcome": "no growth of Cu, with solid SiO2 favoured", "route": "A closed route for one unit of film, which doesn't run at any useful rate. It's pieced together from the commonest steps in any of that simulation's cycles, with a preference for taking up a co-reactant and for ordinary by-products.", "net": {"reaction": "Cu(acac)2(g) + SiH4(g) → Cu(s) + SiH3OC(CH3)(CHC(CH3)(O))(g) + CH3CHCH2(g) + 1/2 C2H4(g) + CO2(g)", "electronic energy, and free energy at 200, 300 and 400 °C with each gas at 1 bar, in eV": {"rev-vdW-DF2": [-0.72, -1.92, -2.17, -2.41], "r²SCAN+rVV10": [-0.45, -1.64, -1.89, -2.13], "optB88-vdW": [-0.69, -1.88, -2.13, -2.37], "RPBE": [-0.94, -2.13, -2.38, -2.62]}, "agreement": "The functionals agree on the sign at 300 °C, where they differ by up to 0.49 eV, or 23% of its mean size.", "by_other_methods": {"about": "Enthalpy at 298 K, partly from measurement. The gases and the solid's free atoms are in each method, in Gaussians, with rev-vdW-DF2's vibrations. The atoms condense by their elements' measured enthalpies of sublimation (CRC Handbook, 2000), and a compound forms from its elements in rev-vdW-DF2. It has no spin–orbit coupling, whose lowering of a heavy atom would put deposition further downhill. No rate or simulation uses it. Against the tabulated enthalpies of 12 reductions of gaseous halides and oxides by H₂, the mean absolute error was 0.46 eV (20% of the mean size) in ωB97M-V, 0.55 (23%) in ωB97M(2) and 0.35 (15%) in CCSD(T). So ωB97M-V missed our pass mark (0.5 eV and 15%). On the 26 reactions by which the slabs' methods were checked, the mean absolute error was 0.72 eV (21% of the mean size) in ωB97M-V, 0.85 (25%) in ωB97M(2) and 0.32 (9.4%) in CCSD(T). On the 3 that burn ligands, the mean absolute error was 1.68 eV (2.7% of the mean size) in ωB97M-V, 1.68 (2.7%) in ωB97M(2) and 0.32 (2.1%) in CCSD(T) (on the 1 that gave a value). No scored case had Rh or Ir.", "enthalpy_at_25_°C_eV": {"ωB97M-V": -0.67, "ωB97M(2)": -0.79}}}, "doses": [{"dose": "Cu(acac)2", "sum": "Cu(acac)2(g) + Si* → Cu(s) + SiH3OC(CH3)(CHC(CH3)(O))(g) + 1/2 C2H4(g) + CO2(g) + CH2CC*", "steps": [{"step": "Cu(acac)2(g) → Cu(acac)2*", "rev-vdW-DF2": [-1.55, 0.0, 3.7, 3.7, 3.6], "r²SCAN+rVV10": [-2.0, 0.0, 3.7, 3.7, 3.6], "optB88-vdW": [-1.8, 0.0, 3.7, 3.7, 3.6], "RPBE": [0.94, 0.94, -11.4, -9.6, -8.2]}, {"step": "Cu(acac)2* → Cu(acac)* + acac*", "rev-vdW-DF2": [-0.04, 0.1, 11.4, 11.6, 11.7], "r²SCAN+rVV10": [-0.05, 0.1, 11.4, 11.6, 11.8], "optB88-vdW": [0.02, 0.11, 11.3, 11.5, 11.7], "RPBE": [-0.54, 0.0, 13.0, 13.1, 13.1], "bonds_at_the_saddle": "Cu–O 2.41 Å", "log10_prefactor": 12.5}, {"step": "Cu(acac)* → Cu* + acac*", "rev-vdW-DF2": [0.57, 0.67, 5.7, 7.0, 7.8], "r²SCAN+rVV10": [0.52, 0.65, 5.9, 7.1, 7.9], "optB88-vdW": [0.53, 0.62, 6.3, 7.4, 8.2], "RPBE": [0.96, 1.08, 1.3, 3.3, 4.7], "bonds_at_the_saddle": "Cu–O 2.54 Å", "log10_prefactor": 12.8}, {"step": "acac* → CH3C(O)CHC(CH2)O* + H*", "rev-vdW-DF2": [0.44, 1.16, 1.4, 3.2, 4.5], "r²SCAN+rVV10": [0.18, 1.05, 2.5, 4.1, 5.3], "optB88-vdW": [0.57, 1.29, -0.1, 2.0, 3.5], "RPBE": [0.95, 1.57, -3.0, -0.4, 1.4], "bonds_at_the_saddle": "C–H 1.68 Å", "log10_prefactor": 13.4}, {"step": "CH3C(O)CHC(CH2)O* → CH3C(CH)O* + CH2CO*", "rev-vdW-DF2": [1.32, 1.32, 0.9, 3.3, 5.0], "r²SCAN+rVV10": [1.51, 1.53, -1.4, 1.4, 3.3], "optB88-vdW": [1.31, 1.31, 1.2, 3.5, 5.2], "RPBE": [0.72, 0.98, 4.5, 6.2, 7.5], "bonds_at_the_saddle": "C–C 2.54 Å", "log10_prefactor": 14.9}, {"step": "CH3C(CH)O* → CH3C(C)O* + H*", "rev-vdW-DF2": [0.83, 1.45, -0.7, 1.8, 3.5], "r²SCAN+rVV10": [0.8, 1.48, -1.0, 1.5, 3.3], "optB88-vdW": [0.87, 1.5, -1.2, 1.3, 3.1], "RPBE": [0.86, 1.53, -1.5, 1.1, 2.9], "bonds_at_the_saddle": "C–H 1.86 Å", "log10_prefactor": 14.5}, {"step": "CH3C(C)O* → CH3CC* + O*", "rev-vdW-DF2": [0.29, 1.14, 0.8, 2.9, 4.3], "r²SCAN+rVV10": [0.09, 1.06, 1.7, 3.6, 5.0], "optB88-vdW": [0.25, 1.13, 1.0, 3.0, 4.5], "RPBE": [0.43, 1.39, -1.8, 0.7, 2.5], "bonds_at_the_saddle": "C–O 1.89 Å", "log10_prefactor": 12.9}, {"step": "CH2CO* → CO* + CH2*", "rev-vdW-DF2": [0.16, 0.84, 3.7, 5.1, 6.1], "r²SCAN+rVV10": [-0.09, 0.67, 5.5, 6.6, 7.4], "optB88-vdW": [0.26, 0.94, 2.6, 4.2, 5.4], "RPBE": [0.41, 1.09, 1.0, 2.9, 4.2], "bonds_at_the_saddle": "C–C 1.97 Å", "log10_prefactor": 12.5}, {"step": "CH3CC* → CH2CC* + H*", "rev-vdW-DF2": [0.68, 1.39, -1.0, 1.3, 2.9], "r²SCAN+rVV10": [0.45, 1.26, 0.4, 2.4, 3.9], "optB88-vdW": [0.76, 1.5, -2.1, 0.3, 2.1], "RPBE": [0.97, 1.7, -4.3, -1.4, 0.6], "bonds_at_the_saddle": "C–H 1.72 Å", "log10_prefactor": 13.5}, {"step": "CO* + O* → CO2*", "rev-vdW-DF2": [-0.66, 0.68, 6.0, 7.2, 8.1], "r²SCAN+rVV10": [-0.32, 0.81, 4.6, 6.1, 7.1], "optB88-vdW": [-0.69, 0.65, 6.3, 7.5, 8.3], "RPBE": [-1.24, 0.62, 6.6, 7.7, 8.6], "bonds_at_the_saddle": "C–O 1.73 Å", "log10_prefactor": 13.2}, {"step": "CO2* → CO2(g)", "rev-vdW-DF2": [0.14, 0.14, 12.6, 12.7, 12.8], "r²SCAN+rVV10": [0.21, 0.21, 11.9, 12.1, 12.2], "optB88-vdW": [0.19, 0.19, 12.1, 12.3, 12.4], "RPBE": [-0.08, 0.0, 13.0, 13.1, 13.1], "log10_prefactor": 14.0}, {"step": "2 CH2* → C2H4*", "times": "1/2", "rev-vdW-DF2": [-1.7, 0.1, 11.1, 11.4, 11.5], "r²SCAN+rVV10": [-1.48, 0.17, 10.4, 10.7, 11.0], "optB88-vdW": [-1.81, 0.09, 11.2, 11.5, 11.6], "RPBE": [-1.9, 0.09, 11.2, 11.5, 11.6], "bonds_at_the_saddle": "C–C 2.50 Å", "log10_prefactor": 12.3}, {"step": "C2H4* → C2H4(g)", "times": "1/2", "rev-vdW-DF2": [0.43, 0.43, 11.6, 12.2, 12.6], "r²SCAN+rVV10": [0.66, 0.66, 9.1, 10.2, 10.9], "optB88-vdW": [0.43, 0.43, 11.6, 12.2, 12.6], "RPBE": [-0.23, 0.0, 13.0, 13.1, 13.1], "log10_prefactor": 16.0}, {"step": "Si* + H* → SiH*", "rev-vdW-DF2": [-0.19, 0.25, 11.0, 11.4, 11.8], "r²SCAN+rVV10": [-0.19, 0.31, 10.4, 11.0, 11.4], "optB88-vdW": [-0.23, 0.26, 10.9, 11.4, 11.7], "RPBE": [-0.3, 0.25, 11.1, 11.5, 11.8], "bonds_at_the_saddle": "Si–H 2.04 Å", "log10_prefactor": 13.7}, {"step": "SiH* + H* → SiH2*", "rev-vdW-DF2": [0.03, 0.28, 10.5, 11.0, 11.4], "r²SCAN+rVV10": [0.07, 0.31, 10.2, 10.8, 11.1], "optB88-vdW": [0.01, 0.3, 10.4, 10.9, 11.3], "RPBE": [0.03, 0.28, 10.5, 11.0, 11.4], "bonds_at_the_saddle": "Si–H 2.06 Å", "log10_prefactor": 13.5}, {"step": "SiH2* + H* → SiH3*", "rev-vdW-DF2": [-0.1, 0.28, 10.4, 10.9, 11.2], "r²SCAN+rVV10": [0.04, 0.32, 10.0, 10.6, 11.0], "optB88-vdW": [-0.18, 0.3, 10.2, 10.8, 11.1], "RPBE": [-0.2, 0.3, 10.1, 10.7, 11.1], "bonds_at_the_saddle": "Si–H 2.16 Å", "log10_prefactor": 13.4}, {"step": "acac* + SiH3* → SiH3OC(CH3)(CHC(CH3)(O))*", "rev-vdW-DF2": [-0.03, 0.49, 6.9, 7.8, 8.4], "r²SCAN+rVV10": [0.09, 0.59, 5.9, 6.9, 7.6], "optB88-vdW": [0.0, 0.54, 6.3, 7.3, 8.0], "RPBE": [0.07, 0.66, 5.0, 6.2, 7.1], "bonds_at_the_saddle": "O–Si 2.44 Å", "log10_prefactor": 12.1}, {"step": "SiH3OC(CH3)(CHC(CH3)(O))* → SiH3OC(CH3)(CHC(CH3)(O))(g)", "rev-vdW-DF2": [0.69, 0.69, 9.9, 11.2, 12.0], "r²SCAN+rVV10": [1.25, 1.25, 3.9, 6.2, 7.8], "optB88-vdW": [0.7, 0.7, 9.7, 11.1, 11.9], "RPBE": [-0.87, 0.0, 13.0, 13.1, 13.1], "log10_prefactor": 17.2}, {"step": "Cu* → Cu(s)", "reaction_energy_eV": {"rev-vdW-DF2": -0.81, "r²SCAN+rVV10": -0.97, "optB88-vdW": -0.76, "RPBE": -0.7}}]}, {"dose": "SiH4", "sum": "CH2CC* + SiH4(g) → CH3CHCH2(g) + Si*", "steps": [{"step": "SiH4(g) → SiH4*", "rev-vdW-DF2": [-0.28, 0.0, 5.2, 5.1, 5.0], "r²SCAN+rVV10": [-0.64, 0.0, 5.2, 5.1, 5.1], "optB88-vdW": [-0.17, 0.0, 4.5, 4.3, 4.2], "RPBE": [0.36, 0.36, -1.1, -0.4, 0.2]}, {"step": "SiH4* → SiH3* + H*", "rev-vdW-DF2": [-0.46, 0.03, 13.0, 13.1, 13.1], "r²SCAN+rVV10": [-0.52, 0.01, 13.0, 13.1, 13.1], "optB88-vdW": [-0.45, 0.05, 13.0, 13.0, 13.1], "RPBE": [-0.47, 0.04, 13.0, 13.1, 13.1], "bonds_at_the_saddle": "Si–H 1.95 Å", "log10_prefactor": 13.3}, {"step": "SiH3* → SiH2* + H*", "rev-vdW-DF2": [0.1, 0.38, 9.1, 9.7, 10.1], "r²SCAN+rVV10": [-0.04, 0.28, 10.1, 10.6, 10.8], "optB88-vdW": [0.18, 0.48, 8.1, 8.8, 9.4], "RPBE": [0.2, 0.5, 7.8, 8.6, 9.2], "bonds_at_the_saddle": "Si–H 2.16 Å", "log10_prefactor": 13.0}, {"step": "SiH2* → SiH* + H*", "rev-vdW-DF2": [-0.03, 0.25, 11.1, 11.4, 11.7], "r²SCAN+rVV10": [-0.07, 0.24, 11.1, 11.5, 11.8], "optB88-vdW": [-0.01, 0.28, 10.6, 11.1, 11.4], "RPBE": [-0.03, 0.25, 11.0, 11.4, 11.7], "bonds_at_the_saddle": "Si–H 2.06 Å", "log10_prefactor": 13.6}, {"step": "SiH* → Si* + H*", "rev-vdW-DF2": [0.19, 0.45, 8.9, 9.7, 10.2], "r²SCAN+rVV10": [0.19, 0.49, 8.4, 9.3, 9.9], "optB88-vdW": [0.23, 0.49, 8.5, 9.3, 9.9], "RPBE": [0.3, 0.55, 7.9, 8.8, 9.4], "bonds_at_the_saddle": "Si–H 2.04 Å", "log10_prefactor": 13.6}, {"step": "CH2CC* + H* → CH3CC*", "rev-vdW-DF2": [-0.68, 0.71, 6.3, 7.6, 8.5], "r²SCAN+rVV10": [-0.45, 0.81, 5.2, 6.7, 7.7], "optB88-vdW": [-0.76, 0.73, 6.0, 7.3, 8.3], "RPBE": [-0.97, 0.73, 6.0, 7.4, 8.3], "bonds_at_the_saddle": "C–H 1.72 Å", "log10_prefactor": 13.8}, {"step": "CH3CC* + H* → CH3CCH*", "rev-vdW-DF2": [-0.48, 1.1, 2.6, 4.6, 6.0], "r²SCAN+rVV10": [-0.46, 1.26, 0.9, 3.2, 4.8], "optB88-vdW": [-0.43, 1.13, 2.2, 4.3, 5.7], "RPBE": [-0.37, 1.01, 3.5, 5.3, 6.6], "bonds_at_the_saddle": "C–H 1.43 Å", "log10_prefactor": 14.2}, {"step": "CH3CCH* + H* → CH3CHCH*", "rev-vdW-DF2": [-0.1, 0.78, 5.0, 6.5, 7.5], "r²SCAN+rVV10": [0.09, 0.86, 4.2, 5.8, 6.9], "optB88-vdW": [-0.2, 0.81, 4.8, 6.3, 7.3], "RPBE": [-0.27, 0.79, 4.9, 6.4, 7.4], "bonds_at_the_saddle": "C–H 1.56 Å", "log10_prefactor": 13.3}, {"step": "CH3CHCH* + H* → CH3CHCH2*", "rev-vdW-DF2": [-0.57, 0.76, 5.6, 7.0, 8.0], "r²SCAN+rVV10": [-0.39, 0.89, 4.2, 5.8, 7.0], "optB88-vdW": [-0.67, 0.78, 5.4, 6.8, 7.8], "RPBE": [-0.65, 0.75, 5.6, 7.0, 8.0], "bonds_at_the_saddle": "C–H 1.73 Å", "log10_prefactor": 13.6}, {"step": "CH3CHCH2* → CH3CHCH2(g)", "rev-vdW-DF2": [0.44, 0.44, 12.2, 12.8, 13.1], "r²SCAN+rVV10": [0.67, 0.67, 9.7, 10.8, 11.5], "optB88-vdW": [0.47, 0.47, 11.8, 12.5, 13.0], "RPBE": [-0.37, 0.0, 13.0, 13.1, 13.1], "log10_prefactor": 16.7}]}]}, "competing_reactions": {"fastest_steps_of_each_reactant_and_ligand": {"Cu(acac)2*": [{"step": "Cu(acac)2* → Cu(acac)* + acac*", "values": "as above"}, {"step": "Cu(acac)2* + H* → Cu(acac)* + Hacac*", "note": "Its top is the highest of several saddles.", "rev-vdW-DF2": [-0.14, 0.66, 5.8, 7.0, 7.9], "r²SCAN+rVV10": [0.23, 0.85, 3.8, 5.3, 6.4], "optB88-vdW": [-0.08, 0.69, 5.5, 6.7, 7.6], "RPBE": [-0.96, 0.73, 5.1, 6.4, 7.4], "bonds_at_the_saddle": "Cu–O 2.03 Å, O–H 1.48 Å", "log10_prefactor": 12.8}, {"step": "Cu(acac)2* → Cu(acac)2(g)", "rev-vdW-DF2": [1.55, 1.55, 1.6, 4.4, 6.4], "r²SCAN+rVV10": [2.0, 2.0, -3.2, 0.4, 2.9], "optB88-vdW": [1.8, 1.8, -1.0, 2.2, 4.5], "RPBE": [-0.94, 0.0, 13.0, 13.1, 13.1], "log10_prefactor": 18.0}], "SiH4*": [{"step": "SiH4* → SiH3* + H*", "values": "as above"}, {"step": "SiH4* → SiH4(g)", "rev-vdW-DF2": [0.28, 0.28, 12.5, 12.9, 13.1], "r²SCAN+rVV10": [0.64, 0.64, 8.6, 9.7, 10.5], "optB88-vdW": [0.17, 0.17, 13.0, 13.1, 13.1], "RPBE": [-0.36, 0.0, 13.0, 13.1, 13.1], "log10_prefactor": 15.4}], "acac*": [{"step": "acac* → CH3C(O)CHC(CH2)O* + H*", "values": "as above"}, {"step": "acac* → CH3C(CH)O* + CH3CO*", "rev-vdW-DF2": [1.1, 1.28, -0.8, 1.4, 3.1], "r²SCAN+rVV10": [1.03, 1.26, -0.6, 1.6, 3.2], "optB88-vdW": [1.2, 1.38, -1.9, 0.6, 2.3], "RPBE": [1.09, 1.5, -3.2, -0.5, 1.4], "bonds_at_the_saddle": "C–C 2.19 Å", "log10_prefactor": 12.7}]}, "the_precursor_alone": {"about": "One dose and purge of the precursor on the clean face at 400 °C, in rev-vdW-DF2's simulation.", "gases_given_off_less_taken_up_per_nm2": {"CH2CO(g)": 6.4, "Cu(acac)2(g)": -5.8, "Hacac(g)": 5.2, "H2O(g)": 2.4, "CH3CCH(g)": 2.2, "H2(g)": 0.94, "CO(g)": 0.016}, "left_on_each_nm2": {"CH3C(C)O*": 2.9, "CH2CC*": 1.2, "O*": 1.1, "CH3CC*": 0.085, "CH3C(CH)O*": 0.054}, "one_of_its_routes": "Cu(acac)2(g) → Cu(s) + 4/3 Hacac(g) + 2/3 CH3C(C)O* + 2/3 CH2CO(g)", "steps": [{"step": "Cu(acac)2(g) → Cu(acac)2*", "values": "as above"}, {"step": "Cu(acac)2* → Cu(acac)* + acac*", "values": "as above"}, {"step": "Cu(acac)* → Cu* + acac*", "values": "as above"}, {"step": "acac* → CH3C(O)CHC(CH2)O* + H*", "times": "2/3", "values": "as above"}, {"step": "CH3C(O)CHC(CH2)O* → CH3C(CH)O* + CH2CO*", "times": "2/3", "values": "as above"}, {"step": "CH3C(CH)O* → CH3C(C)O* + H*", "times": "2/3", "values": "as above"}, {"step": "acac* + H* → Hacac*", "times": "4/3", "rev-vdW-DF2": [-0.1, 0.94, 4.2, 5.8, 7.0], "r²SCAN+rVV10": [0.28, 1.18, 1.6, 3.7, 5.2], "optB88-vdW": [-0.1, 0.99, 3.6, 5.4, 6.6], "RPBE": [-0.41, 1.01, 3.3, 5.1, 6.4], "bonds_at_the_saddle": "O–H 1.42 Å", "log10_prefactor": 14.1}, {"step": "Hacac* → Hacac(g)", "times": "4/3", "rev-vdW-DF2": [0.58, 0.58, 10.8, 11.7, 12.3], "r²SCAN+rVV10": [0.81, 0.81, 8.3, 9.7, 10.6], "optB88-vdW": [0.73, 0.73, 9.2, 10.4, 11.2], "RPBE": [-0.42, 0.0, 13.0, 13.1, 13.1], "log10_prefactor": 16.8}, {"step": "CH2CO* → CH2CO(g)", "times": "2/3", "rev-vdW-DF2": [0.39, 0.39, 12.1, 12.6, 13.0], "r²SCAN+rVV10": [0.55, 0.55, 10.4, 11.2, 11.8], "optB88-vdW": [0.42, 0.42, 11.7, 12.3, 12.7], "RPBE": [-0.16, 0.0, 13.0, 13.1, 13.1], "log10_prefactor": 16.0}, {"step": "Cu* → Cu(s)", "values": "as above"}]}, "by_thermodynamics": {"about": "Each reactant's most favourable overall reaction by itself or with the film, whatever its rate, among the calculated solids and this network's gases, by rev-vdW-DF2's free energy at 300 °C.", "Cu(acac)2": {"reaction": "Cu(acac)2(g) → Cu(s) + 9/2 C(s) + 2 CO2(g) + 7/2 CH4(g)", "electronic energy, and free energy at 200, 300 and 400 °C with each gas at 1 bar, in eV": {"rev-vdW-DF2": [-3.47, -6.43, -6.98, -7.52], "r²SCAN+rVV10": [-3.21, -6.17, -6.73, -7.27], "optB88-vdW": [-3.44, -6.4, -6.96, -7.5], "RPBE": [-3.61, -6.57, -7.13, -7.67]}, "agreement": "The functionals agree on the sign at 300 °C, where they differ by up to 0.40 eV, or 6% of its mean size."}, "SiH4": {"reaction": "15/4 Cu(s) + SiH4(g) → 1/4 Cu15Si4(s) + 2 H2(g)", "electronic energy, and free energy at 200, 300 and 400 °C with each gas at 1 bar, in eV": {"rev-vdW-DF2": [-0.49, -1.08, -1.19, -1.31], "r²SCAN+rVV10": [-0.6, -1.19, -1.3, -1.42], "optB88-vdW": [-0.25, -0.84, -0.95, -1.07], "RPBE": [-0.31, -0.9, -1.01, -1.13]}, "agreement": "The functionals agree on the sign at 300 °C, where they differ by up to 0.35 eV, or 31% of its mean size."}}, "decomposition_in_the_gas": {"method": "Single points in Gaussian bases in our DFT code, on PBE0-D3(BJ) structures, for the single steps that a search with the learned potential OrbMol-v2 found likeliest. Saddles have transition-state theory's rates, and bonds that break without one a ceiling, from rejoining at every collision. The rates are for 10 Pa of the vapour in 100 Pa of N2, and are forward ones alone, so less is lost where the products rejoin. Surfaces, chains and routes of several steps aren't counted, and can be far faster. Against 5 measured rates of silanes' and aluminium alkyls' eliminations at high pressure, the rates were off by a mean factor of 18.1 in ωB97M-V, 19.8 in PBE0-D3(BJ) and 86.0 in r²SCAN-D4. As free-energy barriers, in ωB97M-V, 8 differences between them of over 0.2 eV (0.68 on average) were 29% off, and 100% had the right sign. So ωB97M-V missed our pass mark (tenfold, with differences under 50% off and 85% right in sign). No transition metal's rate was checked, nor the slowing at low pressure. These rates aren't in the simulation.", "Cu(acac)2": {"fastest_at_400_°C": "Cu(acac)2 → Cu(acac) + acac", "log10 of a ceiling on the calculated channels' forward rate per second at 200, 300 and 400 °C": {"ωB97M-V": [-11.2, -6.0, -2.1], "PBE0-D3(BJ)": [-11.6, -6.8, -3.0], "r²SCAN-D4": [-8.2, -4.2, -1.4], "ωB97M(2)": [-9.2, -4.1, -0.4]}}, "SiH4": {"fastest_at_400_°C": "SiH4 → SiH2 + H2", "doubts": ["This molecule is one of the check's. At 837 °C and high pressure, ωB97M-V's rate for single molecules is 7.4 times too slow."], "log10 of the calculated channels' forward rate per second at 200, 300 and 400 °C": {"ωB97M-V": [-13.9, -9.4, -6.3], "PBE0-D3(BJ)": [-14.8, -10.2, -6.9], "r²SCAN-D4": [-15.2, -10.5, -7.2], "ωB97M(2)": [-14.9, -10.2, -7.0], "CCSD(T)": [-14.4, -9.8, -6.7]}}}}, "simulated_growth": {"about": "Simulated every 25 °C. Growth is the metal's atoms a nm² in the last cycle, and counts from 0.15. It's unlimited, as in chemical vapour deposition, if it's over 30 or if a dose of the precursor by itself still deposits over a quarter as much after 200 to 1,900 s of it, on the shared steps, which lack any traps or routes that this cycle's add. That deposit may then still be changing, by tenfold or more. What one reactant deposits otherwise is named at about that share, and etching is a net loss of the metal. Such rates assume an endless supply of gas. Self-limited growth needn't be saturated, since the cycle may clear the residues that stop a reactant by itself. A window is where growth is self-limited, the metal's share of the deposit is within 9 at.% of the film's, the precursor doesn't go on depositing with its residues, and no foreign solid is named. One is named only if it's favoured at the end of every dose (in unlimited growth, of the precursor's), among the elements and the incomplete set of compounds, nearly all binary, that were calculated. The face also has to hold over one atom a nm² of each of its foreign elements, even if only in whole ligands, so a solid may be favoured within a window too. Of several, the one that gains most for each of its atoms is named, though another may be more stable. All four functionals put every checked deposition from a halide, a carbonyl or RuO4 too far uphill, by about half of its enthalpy's mean size, so a lack of growth, or etching, may be false even where they agree.", "doubt": "As the precursor lands, a ligand already lets go of much of its hold on the metal, so its binding includes that, and its first barriers aren't those of the whole molecule. Whether a search finds such a form is partly chance, and can make similar precursors' binding differ by over 2 eV. The precursor's carbon has no sink in the model's main runs, so any that stays shuts the face, and limits the growth by assumption. A lack of deposition by the precursor alone, or a window's upper end, is therefore no sign that it's stable. In the other limit, if its carbon can also become graphite with no barrier, which may be too easy, the precursor alone first goes on depositing at 450 °C in rev-vdW-DF2. Only bare C atoms and chains become graphite, so any other fragments can jam the face, and delay that by over 100 K.", "rev-vdW-DF2": {"outcomes": {"50 to 475 °C": "no growth of Cu, with solid SiO2 favoured", "500 to 625 °C": "no growth of Cu, with solid SiC favoured", "650 °C": "unlimited growth, with solid SiC favoured"}, "°C": [100, 150, 200, 250, 300, 350, 400], "Cu in a cycle": [0.0078, 0, 0, 0, 0, 0, 0], "Cu from the precursor alone, with no sink for its carbon": [0, 0.023, 0, 0, 0, 0.013, 0], "Cu from the precursor alone, if its residues can form solids, and its carbon graphite, with no barrier": [0, 0.023, 0, 0, 0, 0.013, 0], "still_changing_in_the_last_cycle": "125 and 475 to 500 °C", "earlier_cycles_that_did_grow_where_the_last_doesn't,_if_ten_or_more": {"150 °C": 10}, "where_the_layer_swings_from_cycle_to_cycle_so_that_the_last_ones'_mean_is_given": "525 °C", "C left in broken ligands by its first dose": [0.7, 4.1, 11, 17, 17, 14, 13], "at_400_°C_where_the_cycles_give_no_growth": {"left_on_each_nm2": {"Si*": 14, "CH3C(C)O*": 5.1, "CH2CC*": 0.54, "C2*": 0.25}, "most_limiting_step": "CH2* → CH* + H*, in the dose and purge of SiH4. Its barrier on the bare face is 0.94 eV. Made ten times faster both ways, it raises the growth a few cycles later from 0.00075 to 0.016, the most of 16 tried that pile up no residue. Over the last 20 of 200 more cycles the mean growth is 0.0033 with that haste, and 0.00098 without."}}, "r²SCAN+rVV10": {"outcomes": {"50 to 450 °C": "no growth of Cu, with solid SiO2 favoured", "475 to 625 °C": "no growth of Cu, with solid SiC favoured", "650 °C": "no growth of Cu, with solid SiC favoured; the precursor by itself deposits more if its residues can form Cu4O3"}, "°C": [100, 150, 200, 250, 300, 350, 400], "Cu in a cycle": [0, 0, 0, 0, 0, 0, 0], "Cu from the precursor alone, with no sink for its carbon": [0, 0, 0.015, 0, 0, 0, 0.0055], "Cu from the precursor alone, if its residues can form solids, and its carbon graphite, with no barrier": [0, 0, 0.015, 0, 0, 0, 0.0079], "still_changing_in_the_last_cycle": "475 to 550 and 650 °C", "C left in broken ligands by its first dose": [6.8, 13, 16, 13, 17, 17, 16], "at_400_°C_where_the_cycles_give_no_growth": {"left_on_each_nm2": {"Si*": 14, "CH3C(C)O*": 4.2, "CH2CC*": 1.3, "C2*": 0.33}, "most_limiting_step": "CH2* → CH* + H*, in the dose and purge of SiH4. Its barrier on the bare face is 0.93 eV. Made ten times faster both ways, it raises the growth a few cycles later from 0.00015 to 0.0019, the most of 19 tried that pile up no residue. Over the last 20 of 200 more cycles the mean growth is 0.0034 with that haste, and 0.00036 without."}}, "optB88-vdW": {"outcomes": {"50 to 475 °C": "no growth of Cu, with solid SiO2 favoured", "500 to 625 °C": "no growth of Cu, with solid SiC favoured", "650 °C": "no growth of Cu, with solid SiC favoured; the precursor by itself deposits more if its residues can form Cu2O"}, "°C": [100, 150, 200, 250, 300, 350, 400], "Cu in a cycle": [0, 0.006, 0, 0, 0, 0, 0], "Cu from the precursor alone, with no sink for its carbon": [0, 0.022, 0, 0, 0, 0.019, 0.014], "Cu from the precursor alone, if its residues can form solids, and its carbon graphite, with no barrier": [0, 0.022, 0, 0, 0, 0.022, 0.019], "still_changing_in_the_last_cycle": "150 and 475 to 525 °C", "earlier_cycles_that_did_grow_where_the_last_doesn't,_if_ten_or_more": {"175 °C": 10}, "C left in broken ligands by its first dose": [0.034, 0.45, 4.9, 16, 17, 15, 12], "at_400_°C_where_the_cycles_give_no_growth": {"left_on_each_nm2": {"Si*": 14, "CH3C(C)O*": 5.5, "C2*": 0.23, "CH2CC*": 0.17}, "most_limiting_step": "CH2* → CH* + H*, in the dose and purge of SiH4. Its barrier on the bare face is 1.00 eV. Made ten times faster both ways, it raises the growth a few cycles later from 0.00089 to 0.0033, the most of 15 tried that pile up no residue. Over the last 20 of 200 more cycles the mean growth is 0.0017 with that haste, and 0.00078 without."}}, "RPBE": {"outcomes": {"50 to 100 °C": "no growth of Cu, with solid Cu15Si4 favoured", "125 to 650 °C": "no growth of Cu, with solid Si favoured"}, "°C": [100, 150, 200, 250, 300, 350, 400], "Cu in a cycle": [0, 0, 0, 0, 0, 0, 0], "Cu from the precursor alone, with no sink for its carbon": [0, 0, 0, 0, 0, 0, 0], "Cu from the precursor alone, if its residues can form solids, and its carbon graphite, with no barrier": [0, 0, 0, 0, 0, 0, 0], "C left in broken ligands by its first dose": [0, 0, 0, 0, 0, 0, 0], "at_400_°C_where_the_cycles_give_no_growth": {"left_on_each_nm2": {"Si*": 14}, "most_limiting_step": "Cu(acac)2* → Cu(acac)* + acac*, in the dose and purge of Cu(acac)2. Its barrier on the bare face is 0.00 eV. Made ten times faster both ways, it raises the growth a few cycles later from 8.5e-08 to 1.4e-07, the most of 23 tried that pile up no residue. Over the last 20 of 200 more cycles the mean growth is 1.4e-07 with that haste, and 8.5e-08 without."}}, "rev-vdW-DF2, if every adsorbate crowds every other": {"50 to 650 °C": "no growth of Cu, with solid Si favoured"}}, "one_simulated_cycle": {"about": "Cycle 100 of rev-vdW-DF2's simulation at 400 °C, on each nm². Only the largest amounts are given.", "doses": [{"dose": "Cu(acac)2", "gases_given_off_less_taken_up": {}, "left_after_its_purge": {"Si*": 14, "CH3C(C)O*": 5.1, "CH2CC*": 0.54, "C2*": 0.25}}, {"dose": "SiH4", "gases_given_off_less_taken_up": {}, "left_after_its_purge": {"Si*": 14, "CH3C(C)O*": 5.1, "CH2CC*": 0.54, "C2*": 0.25}}]}, "simulated_window_up_to_400_°C": {"rev-vdW-DF2": "none", "r²SCAN+rVV10": "none", "optB88-vdW": "none", "RPBE": "none", "agreement": "No functional has one.", "rev-vdW-DF2, if every adsorbate crowds every other": "none"}}